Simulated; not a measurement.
{"formula": "B2AsP", "space_group": "I-42d", "property": "elastic stiffness", "method": {"name": "r²SCAN, from the stresses under strains of about 1% with the atoms relaxed, at 0 K", "program": "dft", "known_error": "In our tests of r²SCAN on semiconductors and insulators without moments, the bulk modulus was typically 6% from the measured one (167 crystals), and the shear modulus 4%, mostly too high (57)."}, "notes": ["The constants are the independent ones, in Voigt's notation, with x along a and y in the plane of a and b.", "The first three moduli are a polycrystal's, as Hill's means of Reuss's and Voigt's bounds, and they give the sound speeds and the Debye temperature. The hydrostatic bulk modulus is a single crystal's, in the limit of zero pressure. The minimum conductivity is Cahill's estimate of what vibrations alone would carry in the same solid fully disordered, at high temperature, and isn't the crystal's.", "An elastically stable crystal can still have unstable vibrations.", "The remaining notes are on the crystal's structure and ground state.", "The gap in r²SCAN is typically 20 to 30% too narrow, by our tests."], "values": {"bulk_modulus_GPa": 155, "shear_modulus_GPa": 155, "young_modulus_GPa": 349, "poisson_ratio": 0.13, "elastically_stable": true, "elastic_constants_GPa": {"C11": 325, "C12": 69.8, "C13": 71.2, "C33": 324, "C44": 177, "C66": 176}, "density_g_per_cm3": 4.19, "hydrostatic_bulk_modulus_GPa": 155, "bulk_modulus_bounds_GPa": [155, 155], "shear_modulus_bounds_GPa": [153, 157], "universal_anisotropy_index": 0.13, "bulk_over_shear_modulus": 1.0, "young_moduli_along_x_y_z_GPa": [300, 300, 299], "linear_compressibilities_along_x_y_z_per_TPa": [2.15, 2.15, 2.14], "longitudinal_sound_speed_km_per_s": 9.29, "transverse_sound_speed_km_per_s": 6.08, "mean_sound_speed_km_per_s": 6.66, "debye_temperature_K": 851, "minimum_lattice_thermal_conductivity_W_per_m_K": 2.2}, "structure": {"cell": {"a": 4.659, "c": 9.305}, "sites": [["B", "8d", 0.2684, 0.25, 0.125], ["As", "4a", 0, 0, 0], ["P", "4b", 0, 0, 0.5]], "relaxed_in": "r²SCAN", "starting_structure": "a calculated one from the Alexandria database"}, "ground_state": {"method": "r²SCAN", "program": "dft", "energy_above_hull_meV_per_atom": 17, "magnetic_order": "none"}, "run_times": {"this_property": ["r²SCAN relaxation in a fixed cell for the elastic constants, 4 runs (8 atoms, 200 k-points, 4 steps): 12 to 55 s each on 4 vCPUs, summing to 1.7 min."]}}